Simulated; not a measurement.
{"formula": "Na(H3PO4)(HSO4)", "space_group": "P2_1", "property": "second-order optical susceptibility", "method": {"name": "r²SCAN perturbation theory to third order, for the electrons at low frequency with the ions held, on the structure from r²SCAN+rVV10", "program": "The DFT code, with our own scripts for the figures over directions", "known_error": "In our tests on 17 crystals with gaps over 1.5 eV in r²SCAN, a main entry was typically 15% from the one measured with infrared light and at worst 3 times it, in NaNO₂, and small entries were far rougher."}, "notes": ["The response has local fields but no excitons, and keeps r²SCAN's own gap, which is about 6.6 eV on its k-mesh, though a mesh can miss the band edges.", "d is half of χ⁽²⁾, in Voigt's notation with x along a, y along b and z normal to both. Symmetry, and Kleinman's at low frequency, gives the entries that aren't listed, and all change sign in the inverted crystal.", "A powder's d is Kurtz and Perry's root mean square over orientations, which ignores phase matching. The largest d is a size, without its sign.", "Miller's ratio is the powder's d over the cube of the mean linear susceptibility.", "The groups that contain hydrogen are held in one orientation here. In a real crystal such groups often turn or are disordered, which can average their share of the effect away.", "The remaining notes are on the crystal's structure and ground state.", "The gap in r²SCAN+rVV10 is typically 20 to 30% too narrow, by our tests."], "values": {"powder_d_pm_per_V": 0.44, "largest_d_with_pump_and_harmonic_polarised_alike_pm_per_V": 0.72, "light_polarised_for_that_d": "at θ = 83° from z and φ = 139° from x", "d_pm_per_V": {"d16": -0.54, "d22": -0.34, "d23": -0.15, "d14": 0.07}, "refractive_indices_for_light_polarised": {"at θ = 29° from z and φ = 0° from x": 1.48, "along b": 1.525, "at θ = 61° from z and φ = 180° from x": 1.528}, "miller_ratio_pm_per_V": 0.209}, "structure": {"cell": {"a": 5.416, "b": 6.71, "c": 8.483, "beta": 96.43}, "sites": [["Na", "2a", 0.0133, 0, 0.4461], ["H", "2a", 0.0884, 0.6398, 0.927], ["H", "2a", 0.1552, 0.5504, 0.2476], ["H", "2a", 0.4325, 0.0427, 0.868], ["H", "2a", 0.4556, 0.516, 0.7761], ["P", "2a", 0.1235, 0.251, 0.8803], ["S", "2a", 0.4588, 0.2676, 0.3613], ["O", "2a", 0.0105, 0.6374, 0.2664], ["O", "2a", 0.0466, 0.7643, 0.9853], ["O", "2a", 0.1799, 0.4596, 0.8286], ["O", "2a", 0.2862, 0.2766, 0.4802], ["O", "2a", 0.2798, 0.7684, 0.5791], ["O", "2a", 0.3622, 0.1361, 0.9429], ["O", "2a", 0.3999, 0.0609, 0.2801], ["O", "2a", 0.3999, 0.4234, 0.2396]], "relaxed_in": "r²SCAN+rVV10", "starting_structure": "a calculated one from the Materials Project"}, "ground_state": {"method": "r²SCAN+rVV10", "program": "dft", "energy_above_hull_meV_per_atom": 0, "magnetic_order": "none"}, "run_times": {"this_property": ["r²SCAN DFPT Raman tensors and χ⁽²⁾ with their ground state (30 atoms, 18 k-points, 48-point k-mesh for the density and further k-points of its own for the field's response): 2.4 min on 16 vCPUs (Intel Xeon)."]}}